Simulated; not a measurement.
{"formula": "K2MoBr4Cl2", "space_group": "C2/m", "property": "effective masses", "method": {"name": "r²SCAN+U+rVV10 without spin–orbit coupling or phonons, as the bare bands' conductivity masses, averaged over each edge's carriers at 300 K", "program": "The DFT code and BoltzTraP2 26.3.1"}, "notes": ["A carrier's mass is the harmonic mean over directions.", "The distance to the next band is the least at one k-point, among the states within 0.1 eV of the edge.", "The masses are averaged over magnetic domains.", "The moments are held in their order, which a real crystal may have lost at 300 K. Another order, even of nearly the same energy, can halve or double a heavy mass.", "These masses can depend strongly on the U, and with the same U two codes differed by a quarter in one of our tests. Real carriers in such a crystal may hop as small polarons, which are left out.", "The remaining notes are on the crystal's structure and ground state.", "r²SCAN+U+rVV10 can choose the wrong magnetic order, or give one to a crystal that really has none."], "caution": "Some of these results are doubtful; see the notes after them.", "values": {"electron_mass_mₑ": 4.8, "electron_masses_by_direction_mₑ": {"at 5° from a": 3.1, "along b": 5.5, "at 5° from the normal to the ab plane": 8.2}, "electron_density_of_states_mass_mₑ": 3.9, "effective_density_of_conduction_states_at_300_K_per_cm3": 2e+20, "distance_to_the_next_conduction_band_of_its_spin_eV": 1.28, "hole_mass_mₑ": 2.8, "hole_masses_by_direction_mₑ": {"at 10° from the normal to the bc plane": 1.7, "at 10° from c": 3.9, "along b": 4.0}, "hole_density_of_states_mass_mₑ": 2.6, "effective_density_of_valence_states_at_300_K_per_cm3": 1e+20, "distance_to_the_next_valence_band_of_its_spin_eV": 0.11}, "structure": {"cell": {"a": 12.006, "b": 7.332, "c": 7.512, "beta": 127.92}, "sites": [["K", "4i", 0.2484, 0, 0.7237], ["Mo", "2a", 0, 0, 0], ["Br", "8j", 0.032, 0.2456, 0.7915], ["Cl", "4i", 0.2466, 0, 0.2967]], "relaxed_in": "r²SCAN+U+rVV10 (U = 2.7 eV on Mo)", "starting_structure": "a calculated one from the Alexandria database"}, "ground_state": {"method": "r²SCAN+U+rVV10", "program": "dft", "energy_above_hull_meV_per_atom": 15, "magnetic_order": "antiferromagnetic"}, "notes_on_the_results": {"notes": ["The magnetic cell is twice as large as the crystal's primitive cell. That folds the bands, so the next band can be the same one, brought from another wavevector.", "The remaining notes are on the crystal's structure and ground state.", "The gap in r²SCAN+U+rVV10 may be too narrow, but a U on Mo or W can also open a gap in a crystal that is really a metal."], "on_the_method": {"known_error": "We have no test on magnets or on bands as narrow as its electrons', whose masses depend strongly on the functional and the U, and whose real carriers often hop as small polarons."}}, "run_times": {"this_property": ["r²SCAN+U+rVV10 single point with band energies, 5 runs (18 atoms, 72 k-points, spin-polarised): from 16 s (bands at 51 k-points) to 94 s (bands at 320 k-points) on 16 vCPUs, summing to 5.2 min.", "BoltzTraP2, band interpolation and Boltzmann transport (18 atoms, 12 bands, 573 irreducible k-points): 10 s on 4 vCPUs (Intel Xeon).", "Together these used 83 vCPU-minutes."]}}